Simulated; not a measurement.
{"material": "A free film of polar orthorhombic (Pca2₁) HfO2 with (010) faces, 6 layers of cations thick, at its crystal's own lattice, with 1 × (O replaced by 2 F) on each face of the cell", "series": ["A free film of polar orthorhombic (Pca2₁) HfO2 with (010) faces, 6 layers of cations thick, at its crystal's own lattice, with both faces ended alike. What changes is the ending.", "A free film of HfO2 with faces that come from the fluorite cube's {100}, 6 layers of cations thick, at its crystal's own lattice, with 1 × (O replaced by 2 F) on each face of the cell. What changes is the phase and its face.", "A free film of a compound in the phase polar orthorhombic (Pca2₁) with (010) faces, 6 layers of cations thick, at its crystal's own lattice, with 1 × (O replaced by 2 F) on each face of the cell. What changes is the compound.", "A free film of polar orthorhombic (Pca2₁) HfO2 with (010) faces, 6 layers of cations thick, at its crystal's own lattice, with n × (O replaced by 2 F) on each face of the cell. What changes is the number n."], "method": "Plane-wave PAW DFT in VASP 6.6.1, with static nuclei and a 600 eV cutoff, on a neutral periodic film of Hf12O22F4 with 14 Å of vacuum and a dipole correction. It was cut from the crystal's r²SCAN+rVV10 structure (indexed on a cell of 5.225, 5.015 and 5.038 Å at 90.0°, 90.0° and 90.0°), with a face of 5.038 × 5.225 Å at 90.0°. Energies are on a 2×2 k-mesh that is shifted off Γ. Levels are on a 2×2 one with Γ, which can miss a band's edge, and so are HSE06's energies, as differences from r²SCAN+rVV10's. One-shot HSE06 is HSE06's energy and levels on r²SCAN+rVV10's orbitals, without self-consistency. There is no vibrational energy, substrate or electrode. The learned potential PET-MAD, with an electrostatic term of ours, relaxed 572 arrangements of a face on 2 cuts of the crystal, with the inside held, and then 64 whole films. It also relaxed 1 start made from the forms that like films take at another thickness or strain, in a smaller cell or in a like compound. With steps from PET-MAD, r²SCAN+rVV10 relaxed 4 structures, and this is the lowest that keeps the phase. The others ended +0.05, +0.09 and +0.32 eV from it. No larger cell was searched, and no other phase unless this film or a like one fell into it. Every atom was free, with no symmetry. The other functionals' values are single points on that structure and on its crystal's. By our own marks, a film keeps its phase if at most a twentieth of its middle layers' bonds break, as few are new, and as vectors they lie within 0.35 Å of the crystal's on average. A bond that moves by over 1.2 Å counts as broken.", "known_errors": ["We have no measured energy for this sort of ending.", "The crystals' ionisation energies in HSE06, one-shot or self-consistent, against 9 from photoemission on oxides and GaN: 7% off on average (our mark is 10%), and 3 are too large in size; the changes between them are 71% off (mark 50%), and 24 of 27 go the right way. This missed our marks.", "A search with twice the effort, from another seed, found a lower form, by over 0.02 J/m², in 3 of 34 films with an ending or moved ions that keep their phase. The largest gain was 0.09 J/m², or 8% of their mean surface energy.", "The records give the forms so found, but a film with no such start may have missed as much.", "In PBEsol, Quantum ESPRESSO's energies for each area differ from VASP's by 1.1% on average, in 82 of our bare films.", "On average over the 348 of our bare HfO2 films that had both, one-shot HSE06 differs from self-consistent HSE06 by 0.3% in the energy for each area, +0.05 eV (+0.6%) in the ionisation energy and +0.13 eV (+2.5%) in the gap.", "Another code, our DFT code, with its own PAW files, puts the polar, antipolar and tetragonal crystals' r²SCAN+rVV10 energies over the monoclinic's within 2.1 meV per cation of VASP's, and within 3.5%."], "doubts": ["Some of these results are doubtful; see the notes after them."], "thickness_at_the_crystal's_density_nm": 1.5, "r²SCAN+rVV10_phase": "Of the 40 bonds that its middle has as cut, it has broken 0, and it has made 0 new. As vectors they lie 0.04 Å from the crystal's. The coordination there is 6.9. So it keeps its phase.", "energies": {"about": "The film's energy over that of its crystal and the gases, for the area of its two faces, so it's their mean. The cell takes up 4 HF and gives off 2 H2O, as free molecules at 0 K.", "surface_energy_J_per_m2": {"r²SCAN+rVV10": 0.634, "r²SCAN": 0.423, "PBEsol": 0.436, "LDA": 0.51, "one-shot HSE06": 0.404, "HSE06": 0.399, "spread_as_percent_of_the_main_value": 37}, "the_compound's_usual_phase": "monoclinic (P2₁/c)", "the_film's_energy_over_that_phase's_crystal_and_the_gases_meV_per_cation": {"r²SCAN+rVV10": 218.3, "r²SCAN": 177.5, "PBEsol": 179.3, "LDA": 188.1, "one-shot HSE06": 182.6, "HSE06": 181.6}, "its_own_crystal's_part_of_that_meV_per_cation": {"r²SCAN+rVV10": 44.8, "r²SCAN": 61.7, "PBEsol": 60.0, "LDA": 48.6, "one-shot HSE06": 71.9, "HSE06": 72.4}, "coverage": "3.80 × (O replaced by 2 F) per nm²", "energy_of_the_change_from_the_bare_film_eV": {"for": "each (O replaced by 2 F)", "r²SCAN+rVV10": -2.786, "r²SCAN": -2.723, "PBEsol": -2.431, "LDA": -2.664, "one-shot HSE06": -2.513, "HSE06": -2.513, "methods_agree_on_the_sign": "yes"}}, "r²SCAN+rVV10_stress": {"about": "The film's stress beyond its crystal's, as the mean of its two faces. It's positive where a face would shrink, and x is along the cell's first axis.", "surface_stress_N_per_m": {"xx": -1.49, "yy": 0.98, "xy": -0.55}}, "r²SCAN+rVV10_polarisation": {"cations'_mean_shift_against_the_anions_along_x_y_and_the_normal_A": {"in_the_crystal": [-0.287, 0.0, 0.0], "in_the_film's_middle": [-0.297, 0.002, 0.0]}, "about_that_shift": "The film's is the crystal's, plus the mean change in each middle cation's offset from the centre of the 8 anions that are its nearest in the unstrained crystal.", "that_shift_in_the_middle_along_the_crystal's_as_percent_of_it": 103}, "levels_eV": {"the_top's_vacuum_over_the_bottom's": {"r²SCAN+rVV10": -0.01, "r²SCAN": -0.01, "PBEsol": -0.01, "LDA": -0.01, "HSE06": -0.01}, "about_the_edges": "Against the vacuum beside each face. The film's own edges are its last filled and first empty levels, wherever in the film they lie. The crystal's edges are those of the bulk, placed by the mean potential at the middle layers' cations, so they leave out surface states and confinement.", "the_film's_own_edges": {"r²SCAN+rVV10": {"top": {"ionisation_energy": 9.03, "electron_affinity": 4.13}, "bottom": {"ionisation_energy": 9.04, "electron_affinity": 4.13}, "gap": 4.91}, "one-shot HSE06": {"top": {"ionisation_energy": 9.8, "electron_affinity": 3.62}, "bottom": {"ionisation_energy": 9.81, "electron_affinity": 3.63}, "gap": 6.18}, "HSE06": {"top": {"ionisation_energy": 9.86, "electron_affinity": 3.8}, "bottom": {"ionisation_energy": 9.87, "electron_affinity": 3.8}, "gap": 6.06}}, "the_crystal's_edges": {"r²SCAN+rVV10": {"top": {"ionisation_energy": 9.08, "electron_affinity": 4.08}, "bottom": {"ionisation_energy": 9.09, "electron_affinity": 4.08}, "gap": 5.01}, "one-shot HSE06": {"top": {"ionisation_energy": 9.84, "electron_affinity": 3.57}, "bottom": {"ionisation_energy": 9.85, "electron_affinity": 3.57}, "gap": 6.27}, "HSE06": {"top": {"ionisation_energy": 9.93, "electron_affinity": 3.75}, "bottom": {"ionisation_energy": 9.93, "electron_affinity": 3.75}, "gap": 6.18}}, "change_in_the_crystal's_ionisation_energy_from_the_bare_film_as_the_faces'_mean": {"r²SCAN+rVV10": 1.24, "one-shot HSE06": 1.23, "HSE06": 1.33, "methods_agree_on_the_sign": "yes"}}, "r²SCAN+rVV10_structure": {"about": "Coordinations are Hoppe's effective ones, with their weighted bond lengths. An anion's charge is Bader's, with its hydrogens'. A face's anions are those down to 1.2 Å under its outer layer of cations.", "space_group_within_0.05_A": "Pc", "its_cut_leaves_two_like_faces": true, "the_crystal": {"coordination": 6.8, "bond_A": 2.131, "bader_charge_e": 2.66, "anions": ["4 O on 3 cations at 2.10 Å, -1.32 e", "4 O on 4 cations at 2.17 Å, -1.34 e"]}, "layers_of_cations_from_the_top": {"coordination": [5.8, 6.8, 6.8, 6.9, 6.8, 5.8], "bond_A": [2.072, 2.13, 2.134, 2.134, 2.13, 2.071], "bader_charge_e": [2.65, 2.65, 2.66, 2.66, 2.65, 2.65]}, "spacings_between_them_A": [2.315, 2.69, 2.317, 2.69, 2.314], "their_changes_from_the_crystal's_percent": [-0.6, 0.1, -0.5, 0.1, -0.6], "each_face's_anions_and_any_foreign_ones_inside": {"top": ["1 F on 1 cation at 1.91 Å, -0.69 e", "1 F on 2 cations at 2.09 Å, -0.74 e", "1 O on 2 cations at 1.96 Å, -1.20 e", "2 O on 4 cations at 2.19 Å, -1.35 e"], "bottom": ["1 F on 1 cation at 1.91 Å, -0.69 e", "1 F on 2 cations at 2.09 Å, -0.74 e", "1 O on 2 cations at 1.96 Å, -1.20 e", "2 O on 4 cations at 2.19 Å, -1.35 e"]}, "cell_A": [[5.038, 0.0, 0.0], [0.0, 5.225, 0.0], [0.0, 0.0, 29.5]], "fractional_positions": {"F": "0.3736 0.3592 0.7628; 0.4039 0.8738 0.7427; 0.4028 0.3727 0.2575; 0.3667 0.8572 0.2372", "O": "0.9092 0.6955 0.7417; 0.9916 0.2457 0.6817; 0.4877 0.2671 0.6756; 0.4855 0.7465 0.6638; 0.9835 0.7678 0.6577; 0.1094 0.3731 0.5985; 0.6164 0.1270 0.5980; 0.6128 0.6288 0.5724; 0.1214 0.8762 0.5708; 0.9944 0.2389 0.5076; 0.4953 0.2623 0.5074; 0.4953 0.7623 0.4928; 0.9944 0.7388 0.4926; 0.1210 0.3761 0.4294; 0.6125 0.1288 0.4278; 0.6158 0.6269 0.4022; 0.1089 0.8730 0.4017; 0.9828 0.2674 0.3425; 0.4845 0.2463 0.3365; 0.4868 0.7670 0.3245; 0.9905 0.7453 0.3187; 0.9073 0.1948 0.2585", "Hf": "0.2290 0.5446 0.7129; 0.7387 0.9562 0.7052; 0.7403 0.4671 0.6308; 0.2443 0.0434 0.6303; 0.2453 0.5364 0.5394; 0.7466 0.9665 0.5393; 0.7464 0.4664 0.4609; 0.2452 0.0363 0.4608; 0.2434 0.5433 0.3699; 0.7394 0.9668 0.3694; 0.7375 0.4557 0.2951; 0.2274 0.0442 0.2873"}}, "notes_on_the_results": {"doubts": ["The bare film that its change counts from is only metastable, 0.44 J/m² over one that has left the phase, in r²SCAN+rVV10."]}, "run_times": ["a crystal's r²SCAN+rVV10 relaxation in VASP, with steps from PET-MAD (12 atoms): 430 s on 8 vCPUs (AMD EPYC).", "a search of the faces with the learned potential PET-MAD, 7 runs (36 to 38 atoms): 89 to 389 s each on 16 vCPUs (AMD EPYC, Intel Xeon).", "a film's r²SCAN+rVV10 relaxation in VASP, with steps from PET-MAD, 14 runs (36 to 38 atoms): 285 to 683 s each on 16 vCPUs (AMD EPYC, Intel Xeon).", "relaxations with the learned potential PET-MAD, 10 runs (36 to 38 atoms): 21 to 92 s each on 8 vCPUs (AMD EPYC, Intel Xeon).", "a film's single points in VASP, in r²SCAN+rVV10, r²SCAN, PBEsol and the LDA, with Bader's charges by critic2, 2 runs (36 to 38 atoms): 494 to 664 s each on 16 vCPUs (AMD EPYC).", "a film's one-shot HSE06 single point in VASP, after one in r²SCAN+rVV10, 2 runs (36 to 38 atoms): 344 to 358 s each on 16 vCPUs (AMD EPYC).", "a film's HSE06 single point in VASP, after one in r²SCAN+rVV10, 2 runs (36 to 38 atoms): 1,395 to 3,585 s each on 32 vCPUs (AMD EPYC, Intel Xeon).", "a crystal's single points in VASP, in r²SCAN+rVV10, r²SCAN, PBEsol and the LDA, with Bader's charges by critic2, 2 runs (12 atoms): 212 to 257 s each on 8 vCPUs (AMD EPYC).", "a crystal's one-shot HSE06 single point in VASP, after one in r²SCAN+rVV10, 3 runs (12 atoms): 124 to 157 s each on 8 vCPUs (AMD EPYC).", "a crystal's HSE06 single point in VASP, after one in r²SCAN+rVV10 (12 atoms): 361 s on 16 vCPUs (AMD EPYC).", "a crystal's HSE06 single point in VASP, after one in r²SCAN+rVV10, 2 runs (12 atoms): 583 to 599 s each on 32 vCPUs (AMD EPYC).", "a crystal's r²SCAN+rVV10 relaxation in VASP, with steps from PET-MAD (12 atoms): 473 s on 16 vCPUs (AMD EPYC).", "a crystal's single points in VASP, in r²SCAN+rVV10, r²SCAN, PBEsol and the LDA, with Bader's charges by critic2 (12 atoms): 176 s on 16 vCPUs (AMD EPYC).", "a film's r²SCAN+rVV10 single point in VASP, as a triplet (36 atoms): 1,358 s on 16 vCPUs (AMD EPYC).", "a molecule's r²SCAN+rVV10 relaxation in VASP, and its single points in the other functionals, 2 runs (2 to 3 atoms): 457 to 496 s each on 16 vCPUs (AMD EPYC)."]}